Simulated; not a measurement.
{"material": "amorphous Si₉₁B₉ oxynitride with 85% N", "nominal_atomic_percent": {"B": 3.79, "N": 49.16, "O": 8.68, "Si": 38.37}, "how_its_cells_were_made": "The learned potential PET-MAD-S 1.6 cooled 6 melts of about 100 atoms (starting temperature 4000 to 4300 K) at 110 to 120 K/ps, with its pressure corrected to DFT's, to 45% of their starting temperature, and then to 300 K in a few ps. VASP, in r²SCAN+rVV10 without spin, then relaxed each glass's atoms and volume at 0 K. Springs kept the hot anions from pairing. So fast a quench leaves more disorder than a real glass has, and the composition may really crystallise or unmix.", "caution": "Some of these results are doubtful; see the notes after them.", "cell": "Number 6 of 6. One cell's values scatter about the glass's.", "atoms_in_the_cell": {"B": 4, "N": 48, "O": 8, "Si": 37}, "structure": {"method": "A learned potential's quench, last relaxed in r²SCAN+rVV10 by our DFT code.", "cubic_cell_side_angstrom": 10.106, "positions_angstrom": {"B": [[1.53, 0.33, 2.77], [2.59, 6.68, 4.64], [8.65, 8.4, 6.09], [9.81, 8.75, 3.02]], "N": [[8.99, 7.16, 6.81], [2.09, 5.71, 5.61], [2.55, 0.4, 3.8], [8.51, 1.53, 7.54], [9.9, 4.98, 0.83], [2.7, 8.1, 4.86], [1.8, 3.32, 1.7], [3.08, 5.98, 3.41], [5.2, 1.08, 8.23], [5.12, 4.79, 5.03], [2.89, 1.87, 9.41], [3.23, 9.07, 9.44], [4.72, 3.91, 9.86], [3.93, 3.43, 7.29], [5.1, 9.32, 3.82], [9.01, 1.94, 4.7], [6.99, 5.03, 0.98], [4.45, 1.61, 5.45], [5.17, 4.28, 2.62], [6.25, 5.86, 7.16], [6.61, 6.51, 3.19], [1.38, 3.19, 6.19], [2.94, 3.23, 4.28], [4.77, 6.52, 0.9], [1.13, 5.23, 8.27], [3.81, 6.18, 8.15], [3.04, 8.33, 2.14], [2.53, 5.81, 0.55], [2.06, 0.52, 1.41], [7.65, 8.34, 5.0], [0.7, 10.05, 8.86], [0.61, 7.43, 9.61], [5.02, 10.02, 0.77], [6.48, 3.08, 6.87], [2.45, 0.7, 6.85], [8.97, 4.19, 6.85], [9.21, 9.6, 6.56], [1.83, 7.93, 7.35], [9.19, 2.42, 1.85], [6.54, 2.22, 1.02], [9.41, 7.51, 3.1], [5.91, 8.28, 8.7], [8.22, 6.34, 9.12], [0.16, 4.2, 3.78], [0.08, 10.08, 2.98], [7.29, 0.42, 2.96], [8.23, 3.45, 9.38], [8.02, 5.51, 4.93]], "O": [[7.42, 3.59, 3.69], [6.82, 0.57, 5.72], [0.67, 2.52, 8.49], [4.39, 8.48, 6.77], [7.16, 7.82, 0.99], [4.65, 1.7, 2.62], [8.47, 0.74, 9.91], [8.55, 8.71, 8.89]], "Si": [[8.16, 2.17, 0.46], [3.99, 4.53, 3.76], [8.36, 4.98, 0.05], [1.66, 8.62, 8.92], [6.63, 9.57, 4.31], [1.69, 1.19, 8.32], [5.13, 7.2, 7.58], [0.53, 3.8, 7.5], [4.0, 5.53, 9.78], [2.23, 6.22, 7.3], [8.57, 0.93, 5.98], [8.05, 7.01, 3.96], [2.81, 8.98, 6.39], [8.77, 3.8, 4.63], [7.94, 3.08, 7.76], [6.33, 6.51, 1.56], [3.36, 9.53, 0.98], [2.21, 2.07, 0.83], [1.54, 4.18, 4.82], [1.01, 5.77, 9.99], [3.73, 1.64, 3.92], [4.92, 9.69, 9.16], [5.92, 0.9, 1.92], [5.33, 4.38, 6.65], [7.98, 5.78, 6.62], [3.0, 2.37, 6.2], [4.3, 2.61, 8.77], [7.3, 7.79, 9.51], [9.46, 7.31, 8.45], [3.31, 6.67, 1.83], [6.41, 4.9, 3.86], [3.5, 8.99, 3.68], [9.13, 0.18, 8.45], [8.87, 1.23, 3.09], [0.24, 3.75, 2.05], [5.69, 1.52, 6.59], [5.81, 3.77, 1.13]]}}, "density": {"method": "The volume that VASP's r²SCAN+rVV10 gave after the learned potential's quench.", "known_error": "It was 4% from the measured density (root mean square) in 45 oxide glasses and dense films.", "g_per_cm3": 3.03}, "thermal_conductivity": {"method": "Calculated by the harmonic theory of Allen and Feldman, in r²SCAN+rVV10 without spin, by our plane-wave PAW DFT code. That relaxed the cell's atoms again at its volume, to 0.003 eV/Å, and found its force constants by perturbation theory, at 500 eV and Γ. They were interpolated to 4×4×4 wavevectors, with the long-ranged forces of the Born charges. A mode's diffusivity sums its couplings to the others by the heat flux, and we gave that sum's delta function a Gaussian's standard deviation of 1.9 meV, which is four spacings of the lower half of the modes. The modes have Bose–Einstein statistics, and the structure is frozen at every temperature. Anharmonicity, the long free paths of sound waves, any electrons' heat and a film's interfaces are left out.", "known_error": "It usually reads low, and it failed its check on films. For about 55 bulk oxide glasses at room temperature, it gave a median 0.8 of the measured value, and 0.65 to 1.1 for eight in ten. About a quarter of those were measured as diffusivities, which we multiplied by our own heat capacities. For 19 oxide and nitride films the median was 0.8 too, but that range was 0.5 to 1.6, and it predicted the changes between one laboratory's films no better than assuming none. In–Zn and In–Ga–Zn oxides read 0.45 to 0.75, and no oxide of Hf or Zr could be checked. Other temperatures are nearly unchecked, and the cold values can be much lower still, as Si₃N₄'s was at 100 K.", "cautions": ["Some of these results are doubtful; see the notes after them."], "at_300_k_w_per_m_k": 1.4, "along_x_y_and_z_at_300_k_w_per_m_k": [1.27, 1.55, 1.39], "by_temperature_w_per_m_k": {"100 K": 0.491, "150 K": 0.811, "200 K": 1.06, "250 K": 1.26, "300 K": 1.4, "400 K": 1.6, "500 K": 1.72, "600 K": 1.79}, "notes_on_the_results": {"cautions": ["In this cell, halving or doubling the Gaussian changes the value at 100 K by 17%."]}}, "dielectric_response": {"method": "Perturbation theory in r²SCAN+rVV10 by our DFT code, on a shifted 2×2×2 mesh, with the ions' part from the harmonic modes at Γ. One soft mode can dominate that part in a cell.", "known_error": "These weren't themselves checked against measurements. In 356 oxide cells both constants were a median 2% above those of a method in VASP, whose static constant erred by about 25% against measured oxides. That one was 1.6 to 1.8 times too high for five of nine films with much La or Zr, and only 0.4 to 0.6 of the four highest measured constants, those of Nb₂O₅, SrTa₂O₆, LaLuO₃ and a bismuth borate.", "electronic_dielectric_constant": 3.99, "static_dielectric_constant": 8.93, "mean_born_charges_e": {"B": 2.06, "N": -2.41, "O": -2.05, "Si": 3.35}}, "notes_on_the_results": {"caution": ["In this cell, as last relaxed in r²SCAN+rVV10 by our DFT code, boron has only two neighbours within 2 Å at 1 of 4 sites. The learned potential's fast quench often leaves such atoms, which a real glass needn't have. In r²SCAN+rVV10, cells with them typically have a harmonic mode at 1,800 to 2,100 cm⁻¹, which cells without them lack."]}, "run_times": ["r²SCAN+rVV10 relaxation, perturbation theory with a field and Allen–Feldman sums in our DFT code (97 atoms): 307 s on 16 vCPUs (AMD EPYC)."]}